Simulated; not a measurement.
{"material": "amorphous SiO₂/largely crystalline HfO₂ with an oxide layer of 75% Sc and 25% Ge", "family": "dipole layers between amorphous silica and largely crystalline hafnia", "design": {"dopant": "Ge", "codopant": "Sc", "share": 75}, "added_cations_1e14_per_cm2": {"Ge": 1.81, "Sc": 5.44}, "method": "Learned potentials made this structure. NEP89 quenched the two films, and PET-MAD relaxed them, and then, with every mass set to 25 u, melted the middle of the stack at 5000 K, held it at 3200 K for 4.5 ps, cooled it to 1400 K in 9 ps and then to 100 K, and relaxed it. r²SCAN at 500 eV (PAW, Γ point, dipole correction) then relaxed it for up to 12 steps, towards 0.12 eV/Å. Atoms tagged 0 stayed where the potentials put them, and those tagged 2 moved as one body. The undoped stacks' and crystalline oxides' values were calculated beforehand in the DFT code, with the same PAW files. A threshold shift is the vacuum step of a blank, which is the same stack with a layer of HfO₂, less this stack's.", "check_against_measurements": "This method missed its check: for six elements, differences between mean shifts were 0.32 V off, where 0.25 was allowed and predicting no change gives 0.44. That supports a large change's direction, and not its size. The other quantities are unchecked. No measured shift was compared for Ge. Measured with Sc alone, in other stacks: −0.05 V for a whole film of its oxide, with fixed charge taken out (Adachi et al., ECS Transactions 11(4), 157, 2007).", "limits": "There is no silicon channel, gate metal or fixed charge, and the layer was put at the interface by hand. The potentials have no explicit long-range electrostatics. PET-MAD's energies favour large dipoles more than r²SCAN's do, so it probably exaggerates differences between layers. The slab's free faces can set its gap. The melt's height is fixed by an assumed volume for each oxide, which the added thickness mostly repeats.", "note": "This is one small glass. Its step scatters from glass to glass by 0.6 to 1.2 V, depending on the layer, so only the mean of many is a prediction. A state's shares are as the DFT code divides it among the atoms, and another division would give other shares.", "zero_of_the_shifts": "The blank only adds HfO₂ to HfO₂, which should shift nothing, yet its vacuum step lies 0.26 ± 0.05 V from that of the stack with no layer, for an unknown cause. So the zero of these shifts is unsure by about that much, and those from the blank were mostly more negative than the measured ones. This layer's mean shift is negative from the blank and positive from the stack with no layer, so the calculation doesn't show which way it moves a threshold.", "threshold_shift_of_all_cells_V": {"mean": -0.05, "standard_error": 0.074, "cells": 128, "mean_from_the_stack_with_no_layer": 0.215}, "r2SCAN": {"vacuum_step_hafnia_less_silica_eV": -0.179, "slab_gap_eV": 3.695, "highest_filled_state_shares": {"O": 0.95, "Si": 0.0, "Hf": 0.05, "Sc": 0.0, "Ge": 0.0}, "lowest_empty_state_shares": {"O": 0.35, "Si": 0.02, "Hf": 0.12, "Sc": 0.48, "Ge": 0.03}, "threshold_shift_V": -1.726, "largest_force_left_eV_per_angstrom": 0.074, "dopants": {"Ge": {"effective_coordination_number": 4.23, "oxygen_bond_angstrom": 1.794, "share_of_its_oxygens_on_Si": 0.44, "share_of_its_oxygens_on_Hf": 0.67}, "Sc": {"effective_coordination_number": 4.54, "oxygen_bond_angstrom": 2.067, "share_of_its_oxygens_on_Si": 0.25, "share_of_its_oxygens_on_Hf": 0.88}}, "Si_O_Si_bridges": 43, "oxygens_on_one_Si": 10, "O_O_bonds": 0}, "structure_from_the_learned_potentials": {"cell_angstrom": [10.5, 10.5, 29.0], "elements": "O O O O O Si O Si O O O O Si O Si O Si O Si O O O O Si O Si Si Si O Si O O O Si O Si Si O Si Si O O Si O O Si O Si O O O O O O O Si Si O O O O Si O O O O O O Si O O Si O Hf O O O O Hf Hf O O Hf O O Hf O O Hf O Hf O O O O O Hf O Hf O O O O O O O Hf O O O Hf Hf Hf O O Hf O Hf Hf O O O Hf Hf Hf O O O O O O Hf Hf Hf O O Hf O O O O O O Hf O O O Sc O O O O O Ge Sc Sc Sc O Sc O Ge Sc O O O", "tags": "000101110101011001100000000101101110000000101101110011000101111110111101122221211211221121212222121122221221211221121212221111222112111211111212111111111111111111111", "positions_angstrom": [[1.98, 3.914, 8.06], [7.871, 2.614, 8.178], [5.545, 5.747, 6.682], [5.316, 8.59, 10.723], [4.013, 0.08, 6.101], [1.062, 1.476, 12.118], [3.55, 5.505, 10.406], [0.68, 4.425, 11.808], [9.98, 6.447, 5.3], [6.021, 6.031, 15.248], [4.756, 4.007, 8.449], [4.528, 5.52, 12.86], [0.583, 4.335, 8.789], [7.396, 9.644, 9.76], [2.607, 8.271, 13.475], [0.914, 9.46, 9.039], [7.845, 2.907, 6.562], [0.262, 2.89, 12.012], [2.029, 10.455, 9.601], [8.814, 4.104, 6.041], [8.344, 1.584, 5.727], [6.611, 7.559, 8.359], [1.002, 4.284, 5.646], [5.262, 9.753, 6.718], [1.362, 9.98, 6.525], [8.335, 0.04, 6.249], [10.143, 5.045, 6.14], [8.205, 10.382, 10.969], [5.351, 8.254, 6.094], [7.327, 4.535, 11.437], [9.335, 9.334, 11.578], [2.798, 0.661, 8.353], [10.267, 5.371, 12.699], [4.236, 9.601, 11.398], [7.378, 0.45, 12.211], [9.176, 7.733, 5.938], [5.084, 4.227, 6.88], [10.095, 8.07, 7.235], [2.203, 3.553, 6.472], [0.196, 9.522, 7.59], [6.27, 3.27, 6.312], [4.989, 9.603, 8.305], [4.045, 2.002, 12.108], [9.394, 0.018, 7.504], [8.904, 1.147, 10.226], [4.609, 4.32, 10.009], [2.123, 1.965, 6.167], [3.232, 5.73, 11.983], [4.693, 0.651, 11.478], [6.06, 4.812, 10.507], [6.756, 10.362, 6.589], [8.835, 9.25, 5.32], [2.54, 7.13, 12.323], [3.735, 9.289, 12.908], [10.26, 2.956, 8.962], [2.582, 0.539, 6.754], [6.294, 7.138, 6.811], [2.956, 9.48, 10.45], [7.734, 7.048, 6.13], [3.062, 8.059, 15.016], [8.398, 3.726, 10.552], [8.943, 6.042, 13.289], [7.866, 5.931, 12.07], [2.152, 4.58, 12.546], [1.314, 0.989, 10.608], [10.331, 5.324, 7.742], [4.099, 3.037, 10.86], [0.774, 4.941, 10.282], [8.807, 2.561, 9.49], [2.548, 1.774, 12.713], [3.7, 4.014, 6.063], [6.085, 8.823, 9.286], [4.003, 4.016, 15.636], [1.946, 7.3, 22.172], [5.443, 0.617, 23.7], [0.195, 0.93, 21.874], [5.442, 3.424, 23.638], [2.006, 2.767, 20.059], [8.946, 2.05, 22.168], [4.943, 2.001, 16.375], [9.047, 7.58, 13.738], [1.943, 0.617, 23.695], [3.882, 3.325, 19.473], [6.47, 1.045, 17.451], [5.447, 8.677, 23.646], [5.446, 7.301, 22.177], [3.631, 9.321, 18.213], [1.948, 7.161, 20.105], [3.696, 9.966, 23.272], [5.67, 7.69, 19.876], [0.197, 9.968, 23.27], [0.185, 5.054, 18.879], [3.695, 0.932, 21.88], [8.946, 5.865, 23.698], [5.441, 5.864, 23.7], [7.199, 8.709, 21.695], [2.274, 0.261, 17.72], [0.195, 6.184, 21.878], [7.597, 10.46, 15.994], [4.021, 5.27, 18.867], [1.944, 5.864, 23.693], [3.695, 6.184, 21.878], [1.942, 3.424, 23.633], [7.195, 6.185, 21.885], [3.754, 0.35, 16.165], [3.689, 3.454, 21.683], [0.193, 4.713, 23.262], [4.536, 7.152, 17.211], [0.195, 8.704, 21.692], [6.739, 8.65, 16.186], [0.147, 3.243, 19.469], [3.691, 4.714, 23.264], [5.444, 2.05, 22.171], [8.788, 7.477, 19.947], [6.016, 0.625, 14.975], [7.196, 9.967, 23.276], [5.451, 2.186, 20.082], [1.944, 2.049, 22.164], [7.887, 6.949, 16.032], [1.948, 8.675, 23.641], [8.944, 3.426, 23.636], [0.19, 3.455, 21.679], [1.032, 7.78, 15.992], [5.356, 5.344, 17.137], [9.78, 0.14, 18.939], [9.213, 0.389, 17.087], [7.193, 3.458, 21.685], [7.195, 0.935, 21.886], [8.947, 8.676, 23.65], [0.392, 2.981, 15.435], [3.428, 2.07, 17.902], [7.193, 4.715, 23.269], [7.12, 2.28, 18.87], [3.586, 7.435, 19.016], [7.801, 9.936, 19.21], [8.95, 0.618, 23.697], [5.528, 4.445, 14.167], [8.518, 3.26, 17.807], [6.544, 3.26, 15.488], [1.878, 7.269, 17.638], [8.994, 1.924, 19.974], [3.704, 8.708, 21.69], [1.215, 10.034, 16.158], [8.946, 7.303, 22.178], [7.207, 5.955, 17.534], [9.686, 7.478, 16.813], [8.58, 5.345, 14.744], [4.514, 8.935, 16.263], [1.221, 5.949, 15.21], [7.004, 3.705, 12.792], [0.274, 0.54, 13.179], [9.144, 9.812, 14.726], [4.876, 2.504, 13.39], [9.86, 9.213, 13.245], [0.266, 7.032, 19.014], [10.45, 0.935, 15.335], [1.876, 4.24, 14.973], [0.635, 1.587, 18.3], [8.711, 3.499, 15.874], [0.998, 8.59, 13.711], [7.289, 8.42, 19.881], [6.926, 1.748, 13.581], [5.622, 3.449, 17.96], [8.514, 1.737, 14.932], [0.81, 9.503, 18.815]]}, "structure_after_r2SCAN": {"cell_angstrom": [10.5, 10.5, 29.0], "elements": "O O O O O Si O Si O O O O Si O Si O Si O Si O O O O Si O Si Si Si O Si O O O Si O Si Si O Si Si O O Si O O Si O Si O O O O O O O Si Si O O O O Si O O O O O O Si O O Si O Hf O O O O Hf Hf O O Hf O O Hf O O Hf O Hf O O O O O Hf O Hf O O O O O O O Hf O O O Hf Hf Hf O O Hf O Hf Hf O O O Hf Hf Hf O O O O O O Hf Hf Hf O O Hf O O O O O O Hf O O O Sc O O O O O Ge Sc Sc Sc O Sc O Ge Sc O O O", "tags": "000101110101011001100000000101101110000000101101110011000101111110111101122221211211221121212222121122221221211221121212221111222112111211111212111111111111111111111", "positions_angstrom": [[1.98, 3.914, 8.06], [7.871, 2.614, 8.178], [5.545, 5.747, 6.682], [5.336, 8.618, 10.706], [4.013, 0.08, 6.101], [1.128, 1.541, 12.073], [3.63, 5.581, 10.366], [0.781, 4.492, 11.784], [9.98, 6.447, 5.3], [6.244, 6.063, 15.177], [4.756, 4.007, 8.449], [4.647, 5.558, 12.809], [0.583, 4.335, 8.789], [7.434, 9.636, 9.74], [2.728, 8.357, 13.426], [0.914, 9.46, 9.039], [7.845, 2.907, 6.562], [0.341, 2.966, 12.008], [2.023, 10.469, 9.599], [8.814, 4.104, 6.041], [8.344, 1.584, 5.727], [6.611, 7.559, 8.359], [1.002, 4.284, 5.646], [5.262, 9.753, 6.718], [1.362, 9.98, 6.525], [8.335, 0.04, 6.249], [10.143, 5.045, 6.14], [8.23, 10.373, 10.968], [5.351, 8.254, 6.094], [7.385, 4.591, 11.386], [9.414, 9.375, 11.544], [2.798, 0.661, 8.353], [10.383, 5.493, 12.616], [4.283, 9.674, 11.351], [7.387, 0.376, 12.222], [9.176, 7.733, 5.938], [5.084, 4.227, 6.88], [10.095, 8.07, 7.235], [2.203, 3.553, 6.472], [0.196, 9.522, 7.59], [6.27, 3.27, 6.312], [4.989, 9.603, 8.305], [4.139, 2.046, 12.092], [9.394, 0.018, 7.504], [8.868, 1.185, 10.247], [4.684, 4.388, 9.997], [2.123, 1.965, 6.167], [3.346, 5.801, 11.95], [4.744, 0.722, 11.361], [6.147, 4.907, 10.424], [6.756, 10.362, 6.589], [8.835, 9.25, 5.32], [2.694, 7.217, 12.275], [3.831, 9.408, 12.877], [10.26, 2.956, 8.962], [2.582, 0.539, 6.754], [6.294, 7.138, 6.811], [2.962, 9.52, 10.461], [7.734, 7.048, 6.13], [3.219, 8.145, 14.947], [8.46, 3.8, 10.498], [9.048, 6.107, 13.229], [7.933, 5.967, 12.05], [2.255, 4.66, 12.506], [1.315, 1.048, 10.555], [10.331, 5.324, 7.742], [4.211, 3.132, 10.893], [0.843, 4.968, 10.247], [8.808, 2.582, 9.489], [2.624, 1.824, 12.64], [3.7, 4.014, 6.063], [6.107, 8.834, 9.277], [4.179, 4.104, 15.566], [2.223, 7.358, 22.02], [5.72, 0.675, 23.548], [0.472, 0.988, 21.721], [5.719, 3.482, 23.486], [2.28, 2.822, 19.926], [9.223, 2.108, 22.015], [5.153, 2.079, 16.307], [9.131, 7.644, 13.677], [2.22, 0.675, 23.543], [4.131, 3.448, 19.362], [6.713, 1.202, 17.42], [5.724, 8.735, 23.494], [5.723, 7.359, 22.024], [3.897, 9.467, 18.103], [2.203, 7.246, 19.974], [3.973, 10.024, 23.119], [5.93, 7.728, 19.745], [0.474, 10.026, 23.117], [0.532, 5.109, 18.716], [3.972, 0.99, 21.728], [9.223, 5.923, 23.545], [5.718, 5.922, 23.548], [7.476, 8.767, 21.543], [2.5, 0.37, 17.623], [0.472, 6.242, 21.726], [7.806, 10.534, 16.02], [4.229, 5.407, 18.765], [2.221, 5.922, 23.541], [3.972, 6.242, 21.725], [2.219, 3.482, 23.48], [7.472, 6.243, 21.732], [3.907, 0.476, 16.036], [3.966, 3.512, 21.53], [0.47, 4.771, 23.11], [4.734, 7.313, 17.09], [0.472, 8.762, 21.54], [6.945, 8.718, 16.1], [0.435, 3.32, 19.339], [3.968, 4.772, 23.112], [5.721, 2.108, 22.019], [9.062, 7.451, 19.836], [6.192, 0.61, 14.989], [7.474, 10.025, 23.124], [5.696, 2.299, 19.943], [2.221, 2.107, 22.012], [8.091, 7.047, 15.967], [2.225, 8.733, 23.489], [9.221, 3.484, 23.484], [0.467, 3.513, 21.527], [1.218, 7.892, 15.929], [5.548, 5.514, 17.084], [10.02, 0.235, 18.834], [9.47, 0.571, 16.994], [7.47, 3.516, 21.533], [7.472, 0.993, 21.734], [9.224, 8.734, 23.497], [0.545, 3.051, 15.306], [3.69, 2.165, 17.817], [7.47, 4.773, 23.116], [7.367, 2.517, 18.767], [3.833, 7.59, 18.914], [8.113, 9.822, 18.906], [9.227, 0.676, 23.545], [5.656, 4.497, 14.125], [8.735, 3.444, 17.647], [6.724, 3.25, 15.333], [2.1, 7.411, 17.543], [9.238, 2.012, 19.815], [3.981, 8.766, 21.538], [1.412, 10.102, 16.07], [9.223, 7.361, 22.025], [7.376, 6.151, 17.509], [9.887, 7.543, 16.758], [8.746, 5.388, 14.674], [4.732, 9.087, 16.125], [1.403, 6.038, 15.136], [7.047, 3.701, 12.688], [0.357, 0.577, 13.11], [9.342, 9.818, 14.748], [4.959, 2.484, 13.403], [9.966, 9.268, 13.209], [0.524, 7.078, 18.915], [10.64, 0.992, 15.265], [2.045, 4.325, 14.933], [0.891, 1.69, 18.159], [8.907, 3.531, 15.711], [1.116, 8.641, 13.635], [7.57, 8.391, 19.721], [7.03, 1.754, 13.566], [5.852, 3.613, 17.848], [8.677, 1.735, 14.814], [1.082, 9.648, 18.736]]}, "run_times": ["melt and quench of 2 cells with the learned potential PET-MAD, 64 runs (165 atoms): 1,991 to 5,880 s each on 4 vCPUs (AMD EPYC, Intel Xeon).", "r²SCAN relaxation, 128 runs (165 atoms): 129 to 1,307 s each on 16 vCPUs (AMD EPYC, Intel Xeon).", "HSE06 single point, 4 runs (165 atoms): 437 to 1,139 s each on 16 vCPUs (AMD EPYC, Intel Xeon)."]}